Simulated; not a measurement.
{"property": "capture of carriers at a defect's level", "host": "α-quartz SiO₂", "formula": "SiO2", "space_group": "P3_221", "defect": "Ge on a site of Si next to an interstitial Na", "symbol": "Ge_Si–Na_i", "level": "(0/-1)", "method": "Every value is calculated by DFT, and not measured, in our plane-wave PAW DFT code. Each is under its method's name: the screened hybrid HSE06; DD-r²SCAN, which is r²SCAN with a share of 1/ε∞ = 0.417 of unscreened exact exchange; the middle-range hybrid HISS; or plain r²SCAN, whose gap is too narrow. The cell has 144 sites, on r²SCAN's lattice, with one mean-value k-point and smooth cutoffs centred on 510 eV (HSE06 and HISS) and 540 eV (DD-r²SCAN and r²SCAN). Each charge's start came from a search of many sites, shapes and spins in r²SCAN and HSE06, on an earlier build. HSE06 relaxed those starts. To find two states that a downhill path joins, one charge's structure is then given the other charge and relaxed. Each method relaxed both states at those spins, and followed each along the line through the minima, with closed shells kept unpolarised. Lower electronic states were searched for at both minima's structures, and not at the other points. The points take a looser SCF tolerance than the default, which moved a test's energy by under 0.2 meV. Where the carrier leaves its orbital on the defect, the difference of the two curves is extended as a straight line. Levels have Kumagai and Oba's correction (Phys. Rev. B 89, 195205), and count from that method's own band edges. The ions beyond the cell are added, as a second vibration that a point charge displaces, to the relaxation energies, Huang–Rhys factors, light, barriers and cross-sections. Cross-sections follow Alkauskas, Yan and Van de Walle (Phys. Rev. B 90, 075202), on each method's anharmonic curves. All take HSE06's electron–phonon coupling with the bands within 26 meV of the edge, uncorrected for the cell's charge, and a point charge's Sommerfeld factor at HSE06's harmonic mean mass. That analysis is by our own code. There is no spin–orbit coupling, dispersion term, vibrational entropy or narrowing of the gap by vibrations.", "lab_check": {"result": "This kind missed most of the marks that were set before it was compared with measurements. Only its levels passed. The figures are HSE06's, mostly for Si, Ge and GaN, and no gate oxide or silicon nitride was checked.", "levels": "Passed in HSE06 and DD-r²SCAN, and missed in the other two. 55 of 57 were found, and missed by 0.13 eV on average (10% of the gap), and by up to 0.67. DD-r²SCAN's missed by 0.13, HISS's by 0.18 and r²SCAN's by 0.28. Differences within a host missed by 0.14 eV, which is 90% of their mean size, though those over 0.2 eV had the right sign in 93% of pairs. The only three in oxides (Ga₂O₃ and ZnO) were all about 0.4 eV too shallow (34 to 71% of their depth). HSE06's gaps of GaN and AlN are 8% too narrow, and the other hybrids' 5 to 16% too wide. Oxides' gaps may be further off.", "relaxation_energies": "Missed. 20 were too large by 0.17 eV on average (53% of the measured mean), as an offset and not a factor, and the other hybrids' were larger still. In GaN about 0.07 eV of that comes from how the measured ones are defined. Changes within a host were good to 28%, and those over 0.1 eV had the right sign in 96% of pairs. Ten phonon energies were 37% too low, largely as they leave out the ions beyond the cell.", "light": "Missed. All 16 energies were too low, by 0.45 eV on average (17%; DD-r²SCAN's missed by 12% and HISS's by 11%) and by up to 1.3 in ZnO, though changes over 0.2 eV within a host all had the right sign. Ten widths in GaN were within 11% on average, but their order was unreliable.", "cross_sections": "Missed badly. 30 of 44 got a value. The 16 that release under three times their relaxation energy were off by a median factor of 10, and by up to 10⁵. The other 14 were off by a median factor of about 6,000, and by up to 10¹⁰ or more, nearly all too low, as were all 7 at attractive centres.", "barriers": "Missed. The cross-sections' own had a value for only 11, which missed by 0.02 eV on average, or as much as their size. Of the 16 classical barriers on the curves, 8 were under 0.1 eV, and the rest were 0.12 to 2.3 eV. So a high barrier or a small cross-section here doesn't show that the real capture is slow."}, "known_error": "A random sample, of 69 levels of 25 defects, was repeated in HSE06 in a cell about twice as large, at one k-point. In gaps over 2 eV the levels moved by 0.3% of the gap on average, the relaxation energies by 1.5% of their mean and the barriers by 5% of theirs. In narrower gaps those were 1.3%, 7% and 27%, the last mostly in a few cases. Cross-sections typically moved under twofold, but at worst by over 10⁵ (in Ge). By the later, fuller set of those repeats, about one in nine distances between the minima, and one in seven Huang–Rhys factors, moved by 10% or more. Searching 26 crossings in all coordinates changed their barriers by about 20% of their mean, and lowered 5 by over 0.1 eV. In a small cell, VASP's HSE06 repeated 172 sums of the two relaxation energies to 0.3% of their mean in the wider gaps, and to 0.5% in the narrower. In one more it ended in another electronic state, and was 55% higher. A barrier that rests on an extended curve is rough. Searching 61 defects again, with three times the random moves, found a lower state at 7 of their 183 stable charges (4%).", "definitions": "Q is the mass-weighted distance along the straight line from the higher charge's minimum (x = 0) to the lower's (x = 1). A charge's relaxation energy is its energy at the other's structure above its own minimum. Its phonon energy is from the cell's curvature along Q about that minimum, and its Huang–Rhys factor counts the phonons in its relaxation. A barrier on the curves is the least classical energy at which the two states meet, with the carrier at its band's edge. Tunnelling or a crossing off the line can make a real activation energy far lower, and a repulsive centre's field adds to it. Marcus's is (released − λ)²/4λ, for the mean relaxation energy λ, where the two are within twofold. A capture is inverted if it releases more than the final charge's relaxation energy. Light's energies are vertical ones, between the level and that band's edge. They're given where they lie in the gap and both charges keep the carrier on the defect, and don't show that it glows. A width is at half height, for a Gaussian. It takes one vibration along the line for all those in the cell, and so is narrower than they would give wherever soft and stiff ones both take part. A cross-section is for direct capture by many phonons alone, into one final structure, and is the coefficient over √(3kT/m), with the density-of-states mass. It leaves out capture through excited or hydrogen-like states, other vibrations, Auger capture and light, so a real one can be far larger. The carrier is taken to be in its band, though many oxides trap holes by themselves. A host's atom between the sites, with an empty site beside it, has sometimes just swung aside by about 1 Å, with its bonds whole. A small v is a vacancy.", "notes_with_values_in_HSE06_unless_they_name_another_method": ["Some of these results are doubtful; see the notes after them."], "band_gap_eV": {"HSE06": 7.82, "DD-r²SCAN": 10.58, "HISS": 8.97, "r²SCAN": 6.61}, "level_above_valence_band_eV": {"HSE06": 4.01, "DD-r²SCAN": 5.84, "HISS": 4.75, "r²SCAN": 3.15}, "distance_between_the_minima_u½Å": {"HSE06": 2.94, "DD-r²SCAN": 3.12, "HISS": 3.1, "r²SCAN": 2.92}, "longest_move_of_an_atom_Å": {"HSE06": 0.19, "DD-r²SCAN": 0.2, "HISS": 0.19, "r²SCAN": 0.18}, "part_of_each_relaxation_energy_from_ions_beyond_the_cell_eV": 0.33, "states": [{"charge": 0, "net_spin_μB": 1, "structure_in_HSE06": "One O lies between the sites, with 2 Si at 1.62 to 1.85 Å and 1 Na at 2.19 Å. One Na lies between the sites, with 6 O at 2.19 to 2.72 Å. One Ge lies between the sites, with 3 O at 1.75 to 1.80 Å. A 4-fold site of Si is empty, 2.94 Å from the O, 1.88 Å from the Na and 1.40 Å from the Ge. A 2-fold site of O is empty, 1.47 Å from the O, 1.60 Å from the Na and 2.99 Å from the Ge. The two empty sites are 1.61 Å apart. Of the host's other atoms, these have drawn together: Si–Si from 3.06 to 2.52 Å.", "relaxation_energy_eV": {"HSE06": 1.32, "DD-r²SCAN": 1.43, "HISS": 1.43, "r²SCAN": 1.25}, "phonon_energy_meV": {"HSE06": 31, "DD-r²SCAN": 31, "HISS": 31, "r²SCAN": 31}, "Huang_Rhys_factor": {"HSE06": 34.0, "DD-r²SCAN": 38.0, "HISS": 38.0, "r²SCAN": 33.0}}, {"charge": -1, "net_spin_μB": 0, "structure_in_HSE06": "One O lies between the sites, with 2 Si at 1.62 to 1.81 Å and 1 Na at 2.18 Å. One Na lies between the sites, with 6 O at 2.17 to 2.81 Å. One Ge lies between the sites, with 3 O at 1.86 to 1.93 Å. A 4-fold site of Si is empty, 3.01 Å from the O, 1.77 Å from the Na and 1.56 Å from the Ge. A 2-fold site of O is empty, 1.53 Å from the O, 1.49 Å from the Na and 3.14 Å from the Ge. The two empty sites are 1.61 Å apart. Of the host's other atoms, these have drawn together: Si–Si from 3.06 to 2.52 Å.", "relaxation_energy_eV": {"HSE06": 1.42, "DD-r²SCAN": 1.53, "HISS": 1.52, "r²SCAN": 1.36}, "phonon_energy_meV": {"HSE06": 32, "DD-r²SCAN": 32, "HISS": 32, "r²SCAN": 31}, "Huang_Rhys_factor": {"HSE06": 37.0, "DD-r²SCAN": 40.0, "HISS": 40.0, "r²SCAN": 35.0}}], "electron_capture": {"reaction": "Ge_Si–Na_i(0) + e⁻ → Ge_Si–Na_i(-1)", "centre": "neutral", "energy_released_eV": {"HSE06": 3.82, "DD-r²SCAN": 4.74, "HISS": 4.22, "r²SCAN": 3.45}, "Marcus's_barrier_eV": {"HSE06": 1.09, "DD-r²SCAN": 1.79, "HISS": 1.28, "r²SCAN": 0.88}, "emitted_light_eV": {"HSE06": 2.4, "DD-r²SCAN": 3.21, "HISS": 2.7, "r²SCAN": 2.1}, "its_width_at_0_K_eV": {"HSE06": 0.66, "DD-r²SCAN": 0.67, "HISS": 0.67, "r²SCAN": 0.64}, "absorbed_light_that_frees_the_carrier_eV": {"HSE06": 5.14, "DD-r²SCAN": 6.17, "HISS": 5.65, "r²SCAN": 4.71}, "direct_multiphonon_cross_section_at_300_K_cm²": {"HSE06": 2.5e-22, "DD-r²SCAN": "under 1e-24", "HISS": 9.6e-24, "r²SCAN": 7.9e-21}, "in_HSE06": {"coupling_eV_per_u½Å": 0.046, "coupling_taken_at": "Ge_Si–Na_i(-1)", "Sommerfeld_factor_at_300_K": 1.0, "coefficient_at_300_K_cm³_per_s": 4.2e-15, "cross_section_cm²": {"150 K": 3e-23, "450 K": 2.6e-21}, "its_activation_energy_near_300_K_eV": 0.12}}, "hole_capture": {"reaction": "Ge_Si–Na_i(-1) + h⁺ → Ge_Si–Na_i(0)", "centre": "attractive", "energy_released_eV": {"HSE06": 4.01, "DD-r²SCAN": 5.84, "HISS": 4.75, "r²SCAN": 3.15}, "barrier_rests_on_an_extended_curve_in": "HSE06, HISS and r²SCAN", "barrier_on_the_curves_eV": {"DD-r²SCAN": "over 2.5", "HISS": "over 2.5"}, "Marcus's_barrier_eV": {"HSE06": 1.27, "DD-r²SCAN": "over 2.5", "HISS": 1.82, "r²SCAN": 0.65}, "emitted_light_eV": {"HSE06": 2.68, "DD-r²SCAN": 4.41, "HISS": 3.32, "r²SCAN": 1.9}, "its_width_at_0_K_eV": {"HSE06": 0.62, "DD-r²SCAN": 0.63, "HISS": 0.63, "r²SCAN": 0.6}, "absorbed_light_that_frees_the_carrier_eV": {"HSE06": 5.42, "DD-r²SCAN": 7.37, "HISS": 6.27, "r²SCAN": 4.51}, "doubts_on_the_cross_section": "In HSE06 the capture releases over three times its relaxation energy, where one vibration gives far too little, and other routes usually take over. An attractive centre often captures much faster through its hydrogen-like states.", "direct_multiphonon_cross_section_at_300_K_cm²": {"HSE06": "under 1e-24", "DD-r²SCAN": "under 1e-24", "HISS": "under 1e-24", "r²SCAN": 2.6e-20}, "in_HSE06": {"coupling_eV_per_u½Å": 0.0048, "coupling_taken_at": "Ge_Si–Na_i(0)", "Sommerfeld_factor_at_300_K": 63.0}}, "agreement_between_methods": {"the_level_lies": {"in the gap's upper half": "HSE06, DD-r²SCAN and HISS", "in the gap's lower half": "r²SCAN"}, "the_lower_barrier_on_the_curves_is": {"the electron's": "HSE06, DD-r²SCAN, HISS and r²SCAN"}, "the_electron's_capture_is": {"inverted": "HSE06, DD-r²SCAN, HISS and r²SCAN"}, "the_hole's_capture_is": {"inverted": "HSE06, DD-r²SCAN, HISS and r²SCAN"}, "range_of_λ_among_the_hybrids_as_percent_of_its_mean": 8}, "atoms_in_HSE06": {"orbital_that_takes_the_carrier": "By Löwdin's projections at x = 0.5 and one k-point, which can make like atoms differ, it has 59% on Ge1 (mostly s), 10% on O4 (mostly p), 9% on O2 (mostly p) and 8% on O3 (mostly p), and 1% on the half of the atoms that is furthest from the defect.", "bonds_and_near_distances_that_change_most_Å_from_0_to_-1": ["O2–Na1 2.481 → 2.314", "O3–Ge1 1.801 → 1.928", "O4–Ge1 1.760 → 1.866", "O2–Ge1 1.752 → 1.855", "O5–Na1 2.390 → 2.486", "O6–Na1 2.718 → 2.809"], "columns": "atom | place at x = 0, in Å from the defect's middle | move to x = 1, in Å | moments at x = 0 and 1, in μB | Bader charges likewise", "nearest_atoms": ["Na1 | 0.37 -1.05 0.54 | -0.04 0.11 -0.06 | 0.00 0.00 | 0.90 0.89", "Ge1 | -2.06 0.78 0.52 | -0.08 0.09 0.14 | 0.53 0.00 | 1.95 1.40", "O1 | 2.02 0.04 -0.38 | 0.06 -0.06 -0.06 | 0.00 0.00 | -1.65 -1.66", "O2 | -0.46 1.23 1.06 | 0.11 -0.02 -0.06 | 0.10 0.00 | -1.48 -1.55", "Si1 | 2.04 0.62 -1.89 | 0.02 0.00 -0.04 | 0.00 0.00 | 3.31 3.31", "O3 | -1.86 -1.00 0.74 | 0.05 -0.03 0.02 | 0.09 0.00 | -1.50 -1.57", "O4 | -2.04 0.90 -1.23 | 0.05 -0.07 0.04 | 0.10 0.00 | -1.45 -1.53", "Si2 | 3.84 0.30 -0.16 | 0.01 -0.01 -0.02 | 0.00 0.00 | 3.33 3.33", "O5 | 1.86 -2.81 1.15 | 0.00 0.03 -0.03 | 0.00 0.00 | -1.69 -1.69", "O6 | 0.48 -3.33 -0.94 | 0.02 0.00 -0.04 | 0.00 0.00 | -1.68 -1.68", "O7 | -3.88 3.06 0.68 | -0.12 0.12 0.06 | 0.04 0.00 | -1.68 -1.69"]}, "curves_in_HSE06": {"columns": "x | Q in u½Å | the cell's energy in eV above its own minimum, of Ge_Si–Na_i(0) | of Ge_Si–Na_i(-1). Brackets mark a point that the curve leaves out, as one charge's electrons are changing their state there or before it, and a dash one that wasn't obtained.", "points": ["-1.60 | -4.69 | 2.591 | 6.638", "-1.17 | -3.43 | 1.396 | 4.870", "-0.76 | -2.24 | 0.600 | 3.321", "-0.37 | -1.09 | 0.142 | 2.038", "0.00 | 0.00 | 0.000 | 1.086", "0.25 | 0.73 | 0.064 | 0.610", "0.50 | 1.47 | 0.253 | 0.270", "0.75 | 2.20 | 0.563 | 0.067", "1.00 | 2.94 | 0.989 | 0.000", "1.36 | 4.00 | 1.796 | 0.136", "2.18 | 6.40 | (4.188) | 1.389", "2.63 | 7.72 | – | 2.588"]}, "host_crystal": {"primitive_cell_Å": ["4.9192 0.0000 0.0000", "-2.4596 4.2602 0.0000", "0.0000 0.0000 5.4160"], "supercell_matrix": [[-2, 1, 0], [-2, -3, 0], [2, 1, 2]], "nearest_image_Å": 13, "means_over_directions_in_r²SCAN": {"optical_permittivity": 2.4, "static_permittivity": 4.5, "mean_longitudinal_optical_phonon_meV": 124}, "masses_of_one_band_and_valley_in_HSE06": {"electron": {"density_of_states": 0.49, "harmonic_mean": 0.49}, "hole": {"density_of_states": 4.2, "harmonic_mean": 3.0}}}, "notes_on_the_results": {"notes_with_values_in_HSE06_unless_they_name_another_method": ["This Ge_Si–Na_i(0) lies 1.02 eV above the lowest that was found at that charge, and so is metastable. The level between the two charges' lowest states is at 5.02 eV from the valence band's edge.", "In Ge_Si–Na_i(0), Ge has left its site.", "Ge_Si–Na_i(0) is never the lowest charge (a negative U), by at least 0.40 eV: +1 and -1 are equal at 5.42 eV from the valence band's edge.", "In Ge_Si–Na_i(-1), Ge has left its site.", "A level that involves a strongly relaxed state can depend on the cell. "]}, "run_times": ["HSE06 relaxation and search for lower electronic states in our DFT code, 4 runs (145 atoms): 22 to 35 s each on one H100.", "HSE06 in our DFT code: both charges' relaxations, the points of both curves, and the searches for lower electronic states (145 atoms): 169 s on one H100.", "HSE06 relaxation of the perfect supercell, and band edges in the primitive cell, in our DFT code (144 atoms): 15 s on one H200.", "HSE06 electron–phonon couplings with the band edges in our DFT code (145 atoms): 104 s on one H100.", "DD-r²SCAN in our DFT code: both charges' relaxations, the points of both curves, and the searches for lower electronic states (145 atoms): 179 s on one H100.", "DD-r²SCAN relaxation of the perfect supercell, and band edges in the primitive cell, in our DFT code (144 atoms): 14 s on one H200.", "HISS in our DFT code: both charges' relaxations, the points of both curves, and the searches for lower electronic states (145 atoms): 275 s on one H100.", "HISS relaxation of the perfect supercell, and band edges in the primitive cell, in our DFT code (144 atoms): 24 s on one H200.", "r²SCAN in our DFT code: both charges' relaxations, the points of both curves, and the searches for lower electronic states (145 atoms): 552 s on 32 vCPUs (AMD EPYC 9755).", "r²SCAN relaxation of the perfect supercell, and band edges in the primitive cell, in our DFT code (144 atoms): 10 s on 32 vCPUs (AMD EPYC)."]}